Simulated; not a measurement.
{"formula": "Cs3Cd2PaO6", "space_group": "P-3m1", "property": "electric field gradients and quadrupole couplings", "method": {"name": "r²SCAN", "program": "dft", "known_error": "In our tests on 74 crystals, 83 quadrupole couplings of various elements lay typically 10% from the measured ones, and within 25% four times in five, though small ones can be far off."}, "notes": ["The gradients are for atoms at rest. Vzz is the tensor's principal value of largest size. A coupling is the size of eQVzz/h, for the isotope's tabulated quadrupole moment Q (Stone, IAEA, INDC(NDS)-0833, 2021). A site's number counts its element's sites in the structure's order. The gradients are calculated with harder PAW data than usual, which can change the gradients at elements other than Pa by about a tenth.", "Spin–orbit coupling is left out, which can move the gradients at and beside Pa. In our tests it moved some heavy elements' by next to nothing, and Bi's in Bi₂Se₃ by over half.", "The remaining notes are on the crystal's structure and ground state.", "Few compounds of Pa have been made, so a missing competing phase is likelier than usual.", "Where empty 5f levels set the gap, that in r²SCAN can be far narrower than a hybrid functional's, and we haven't tested it against measurement."], "structure": {"cell": {"a": 6.562, "c": 7.713}, "sites": [["Cs", "1a", 0, 0, 0], ["Cs", "2d", "1/3", "2/3", 0.2672], ["Cd", "2d", "1/3", "2/3", 0.6979], ["Pa", "1b", 0, 0, 0.5], ["O", "6i", 0.1514, 0.8486, 0.6744]], "relaxed_in": "r²SCAN", "starting_structure": "a calculated one from the Alexandria database"}, "values": {"sites": {"Cs1": {"Vzz_1e21_V_per_m2": -28.5, "asymmetry": 0.0, "isotope": "133Cs", "quadrupole_coupling_size_MHz": 2.37, "highest_NQR_line_MHz": 0.507}, "Cs2": {"Vzz_1e21_V_per_m2": 17.5, "asymmetry": 0.0, "isotope": "133Cs", "quadrupole_coupling_size_MHz": 1.45, "highest_NQR_line_MHz": 0.31}, "Cd": {"Vzz_1e21_V_per_m2": 36.5, "asymmetry": 0.0}, "Pa": {"Vzz_1e21_V_per_m2": -17.5, "asymmetry": 0.0, "Vzz_axis": "along c"}, "O": {"Vzz_1e21_V_per_m2": 5.66, "asymmetry": 0.21, "isotope": "17O", "quadrupole_coupling_size_MHz": 3.51, "highest_NQR_line_MHz": 1.04}}}, "ground_state": {"method": "r²SCAN", "program": "dft", "energy_above_hull_meV_per_atom": 76, "magnetic_order": "none"}, "run_times": {"this_property": ["r²SCAN single point with electric field gradients (12 atoms, 144 k-points, 800 eV cutoff): 75 s on 4 vCPUs (Intel Xeon)."]}}